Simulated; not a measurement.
{"pair": "He–Ru", "atomic_numbers": [2, 44], "series": ["Short-range repulsion between He and another atom", "Short-range repulsion between Ru and another atom"], "about": "The energy of two neutral atoms as they're pushed together, over that of the separate atoms in the same method. It sets how an ion scatters and slows in plasma etching, sputtering and implantation. Each value is that of the lowest electronic state found with the nuclei at rest. A real collision can be too fast to stay in that state, and can eject electrons, and in a solid the neighbours change the last few eV.", "method": "All-electron calculations in PySCF, spin-unrestricted, with scalar relativity (spin-free X2C), Gaussian nuclei, density fitting and no spin–orbit coupling. The basis is Dyall's uncontracted all-electron triple-zeta one, to which we added even-tempered diffuse functions, and d and f functions in its gaps. It has no counterpoise correction. Of the functionals, r²SCAN is the main one, and only ωB97M-V has a term for dispersion.", "search": "At each distance r²SCAN searched the spins and the numbers of filled σ, π, δ and φ orbitals, in the like double-zeta basis, with real orbitals and the symmetry C2v. It moved one electron at a time, tried the neighbouring distances' configurations and orbitals, and tried opposite spins on the two atoms. The other methods ranked up to twelve of its configurations within 2 eV of its lowest, in that basis. Its own lowest few and each of theirs were then run in the triple-zeta basis, where each method gives its lowest. They all start from r²SCAN's orbitals, so they can miss a state that it puts higher or lacks, as where Hartree–Fock would part the two spins further, or slide into another of the same symmetry. No solution's stability was tested, so one may be a saddle point, and too high. For each free atom, up to eight within 2 eV were run in every method. A d-block atom was also run from every high-spin filling of its s and d orbitals, and of their hybrids. Under about 100 eV, Hartree–Fock then made a like search of its own for the pair, and gives the lower of its two results. MP2 and CCSD(T) weren't run on that search's states.", "correlated_methods": "CCSD(T) is unrestricted MP2 in the triple-zeta basis, plus the difference between CCSD(T) and MP2 in the double-zeta one, without its highest empty orbitals. For the pair it's the lowest over the configurations that are lowest in r²SCAN, ωB97M-V or MP2. A run with an amplitude over 0.6 has broken down, and isn't counted, for the pair or for an atom. CCSD(T) also needs the same Hartree–Fock determinant in both bases. So under 100 eV it isn't given where a jump in the difference between their MP2 correlation energies suggests otherwise, as at about 0.2% of points. MP2 and CCSD(T) correlate the outer 36 of the 46 electrons, and are given only at distances where a gap still lies between those and the rest. In MP2 tests of four heavy pairs that freeze shallow shells, that raised the repulsion by up to 4% at 20 to 110 eV, and by up to 16% at a few eV.", "formulas": "ZBL, Kr–C and Molière aren't calculations of this pair. They're the general screened Coulomb formulas that simulators of sputtering and implantation use, with the last two on Firsov's screening length, as in SDTrimSP's manual (Mutzke et al., report IPP 2019-02).", "numerical_checks": "A sample of 89 pairs was searched again, about twice as widely. Atoms with open d shells are the hardest to search, and there is one such atom in 39 of those pairs, and two in 14. Of the sample's 1845 distances, the second search was over 0.05 eV lower at 5 (at worst by 0.08 eV, for Mg–La at 2.2 Å, or 4% of its energy of 2.11 eV), and the first at 4 (at worst by 0.12 eV, for Br–Zr at 2 Å, or 7.1% of its energy of -1.67 eV). At 24 test geometries of 12 pairs, a much finer grid, exact integrals on the same density, and dropping fewer nearly dependent functions each moved r²SCAN's repulsion by at most 0.004 eV, and at most 0.7%.", "lab_check": "This sort of pair hasn't been checked against measurements, which we have only for pairs of noble gases. Pairs of noble gases missed our check against 26 curves of 14 pairs, which were fitted to the scattering of fast beams between 1954 and 1974, and mostly come from one review (Leonas, Sov. Phys. Usp. 15, 266 (1973)). At the middles of those curves, from 0.4 to 78 eV, r²SCAN's closest approach is off by a mean 5.4% (the mark was 5%, the signed mean is +3.7% and the worst 13%), CCSD(T)'s by 5.4% and the ZBL formula's by 9.7%. In its changes between pairs, of a mean 0.61 Å, r²SCAN is off by 21% (the mark was a third), with the right sign in 219 of the 222 over 0.1 Å.", "doubts": ["Some of these results are doubtful; see the notes after them."], "free_atoms_in_r²SCAN": {"He": {"spin": 0, "highest_filled_level_eV": -16.54}, "Ru": {"spin": 4, "highest_filled_level_eV": -4.29}}, "energies_eV": [{"distance_Å": 0.07, "r²SCAN": 10363.5, "LDA": 10361.2, "PBE0": 10362.6, "ωB97M-V": 10362.7, "Hartree–Fock": 10366.1, "MP2": 10362.3, "CCSD(T)": 10363.3, "ZBL": 10742.6, "Kr–C": 10698.8, "Molière": 10187.8}, {"distance_Å": 0.1, "r²SCAN": 6035.4, "LDA": 6032.7, "PBE0": 6034.4, "ωB97M-V": 6034.5, "Hartree–Fock": 6037.5, "MP2": 6033.9, "CCSD(T)": 6034.9, "ZBL": 6279.9, "Kr–C": 6205.8, "Molière": 5928.5}, {"distance_Å": 0.125, "r²SCAN": 4168.4, "LDA": 4166.0, "PBE0": 4167.6, "ωB97M-V": 4167.6, "Hartree–Fock": 4170.3, "MP2": 4166.8, "CCSD(T)": 4167.8, "ZBL": 4372.8, "Kr–C": 4300.2, "Molière": 4115.7}, {"distance_Å": 0.15, "r²SCAN": 3019.1, "LDA": 3017.0, "PBE0": 3018.4, "ωB97M-V": 3018.3, "Hartree–Fock": 3020.9, "MP2": 3017.4, "CCSD(T)": 3018.4, "ZBL": 3195.7, "Kr–C": 3134.0, "Molière": 3004.0}, {"distance_Å": 0.2, "r²SCAN": 1766.6, "LDA": 1764.3, "PBE0": 1766.1, "ωB97M-V": 1765.9, "Hartree–Fock": 1768.9, "MP2": 1765.1, "CCSD(T)": 1766.3, "ZBL": 1873.9, "Kr–C": 1838.2, "Molière": 1771.3}, {"distance_Å": 0.25, "r²SCAN": 1148.2, "LDA": 1145.6, "PBE0": 1147.7, "ωB97M-V": 1147.8, "Hartree–Fock": 1151.0, "MP2": 1147.1, "CCSD(T)": 1148.0, "ZBL": 1191.4, "Kr–C": 1174.9, "Molière": 1145.8}, {"distance_Å": 0.3, "r²SCAN": 789.1, "LDA": 786.4, "PBE0": 788.7, "ωB97M-V": 788.9, "Hartree–Fock": 792.3, "MP2": 788.5, "CCSD(T)": 789.2, "ZBL": 799.3, "Kr–C": 794.0, "Molière": 789.7}, {"distance_Å": 0.35, "r²SCAN": 554.4, "LDA": 552.1, "PBE0": 554.1, "ωB97M-V": 554.2, "Hartree–Fock": 557.3, "MP2": 553.9, "CCSD(T)": 554.5, "ZBL": 557.7, "Kr–C": 558.0, "Molière": 569.6}, {"distance_Å": 0.4, "r²SCAN": 394.2, "LDA": 392.2, "PBE0": 394.0, "ωB97M-V": 393.9, "Hartree–Fock": 396.7, "MP2": 393.7, "CCSD(T)": 394.2, "ZBL": 401.3, "Kr–C": 403.8, "Molière": 424.9}, {"distance_Å": 0.45, "r²SCAN": 283.9, "LDA": 282.1, "PBE0": 283.6, "ωB97M-V": 283.5, "Hartree–Fock": 286.0, "MP2": 283.3, "CCSD(T)": 283.7, "ZBL": 296.0, "Kr–C": 299.0, "Molière": 325.0}, {"distance_Å": 0.5, "r²SCAN": 207.3, "LDA": 205.7, "PBE0": 207.1, "ωB97M-V": 206.9, "Hartree–Fock": 209.3, "MP2": 206.7, "CCSD(T)": 207.1, "ZBL": 222.8, "Kr–C": 225.6, "Molière": 253.4}, {"distance_Å": 0.6, "r²SCAN": 115.5, "LDA": 113.8, "PBE0": 115.3, "ωB97M-V": 115.2, "Hartree–Fock": 117.3, "MP2": 114.8, "CCSD(T)": 115.1, "ZBL": 132.6, "Kr–C": 134.4, "Molière": 160.4}, {"distance_Å": 0.7, "r²SCAN": 67.69, "LDA": 65.88, "PBE0": 67.42, "ωB97M-V": 67.3, "Hartree–Fock": 69.46, "MP2": 66.95, "CCSD(T)": 67.25, "ZBL": 83.06, "Kr–C": 84.0, "Molière": 105.5}, {"distance_Å": 0.8, "r²SCAN": 41.0, "LDA": 39.17, "PBE0": 40.77, "ωB97M-V": 40.66, "Hartree–Fock": 42.91, "MP2": 40.34, "CCSD(T)": 40.67, "ZBL": 54.04, "Kr–C": 54.48, "Molière": 71.09}, {"distance_Å": 0.9, "r²SCAN": 25.18, "LDA": 23.41, "PBE0": 25.01, "ωB97M-V": 24.88, "Hartree–Fock": 27.17, "MP2": 24.63, "CCSD(T)": 24.94, "ZBL": 36.2, "Kr–C": 36.39, "Molière": 48.78}, {"distance_Å": 1.0, "r²SCAN": 15.46, "LDA": 13.81, "PBE0": 15.31, "ωB97M-V": 15.2, "Hartree–Fock": 17.46, "MP2": 15.06, "CCSD(T)": 15.31, "ZBL": 24.83, "Kr–C": 24.89, "Molière": 33.92}, {"distance_Å": 1.1, "r²SCAN": 9.467, "LDA": 7.941, "PBE0": 9.334, "ωB97M-V": 9.211, "Hartree–Fock": 11.39, "MP2": 9.173, "CCSD(T)": 9.376, "ZBL": 17.36, "Kr–C": 17.34, "Molière": 23.83}, {"distance_Å": 1.2, "r²SCAN": 5.814, "LDA": 4.406, "PBE0": 5.696, "ωB97M-V": 5.544, "Hartree–Fock": 7.588, "MP2": 5.555, "CCSD(T)": 5.779, "ZBL": 12.34, "Kr–C": 12.27, "Molière": 16.89}, {"distance_Å": 1.3, "r²SCAN": 3.643, "LDA": 2.34, "PBE0": 3.534, "ωB97M-V": 3.333, "Hartree–Fock": 5.209, "MP2": 3.417, "CCSD(T)": 3.638, "ZBL": 8.891, "Kr–C": 8.788, "Molière": 12.06}, {"distance_Å": 1.4, "r²SCAN": 2.394, "LDA": 1.188, "PBE0": 2.289, "ωB97M-V": 2.031, "Hartree–Fock": 3.607, "MP2": 2.193, "CCSD(T)": 2.381, "ZBL": 6.492, "Kr–C": 6.356, "Molière": 8.656}, {"distance_Å": 1.5, "r²SCAN": 1.707, "LDA": 0.596, "PBE0": 1.605, "ωB97M-V": 1.295, "Hartree–Fock": 2.519, "MP2": 1.511, "CCSD(T)": 1.686, "ZBL": 4.795, "Kr–C": 4.634, "Molière": 6.247}, {"distance_Å": 1.6, "r²SCAN": 1.354, "LDA": 0.335, "PBE0": 1.253, "ωB97M-V": 0.898, "Hartree–Fock": 1.833, "MP2": 1.118, "CCSD(T)": 1.317, "ZBL": 3.58, "Kr–C": 3.402, "Molière": 4.528}, {"distance_Å": 1.8, "r²SCAN": 0.781, "LDA": 0.292, "PBE0": 0.794, "ωB97M-V": 0.672, "Hartree–Fock": 1.036, "MP2": 0.763, "CCSD(T)": 0.763, "ZBL": 2.055, "Kr–C": 1.862, "Molière": 2.407}, {"distance_Å": 2.0, "r²SCAN": 0.453, "LDA": 0.198, "PBE0": 0.479, "ωB97M-V": 0.427, "Hartree–Fock": 0.631, "MP2": 0.507, "CCSD(T)": 0.483, "ZBL": 1.222, "Kr–C": 1.036, "Molière": 1.295}, {"distance_Å": 2.2, "r²SCAN": 0.278, "LDA": 0.11, "PBE0": 0.295, "ωB97M-V": 0.262, "Hartree–Fock": 0.41, "MP2": 0.324, "CCSD(T)": 0.304, "ZBL": 0.749, "Kr–C": 0.583, "Molière": 0.704}, {"distance_Å": 2.4, "r²SCAN": 0.176, "LDA": 0.052, "PBE0": 0.185, "ωB97M-V": 0.168, "Hartree–Fock": 0.274, "MP2": 0.208, "CCSD(T)": 0.195, "ZBL": 0.471, "Kr–C": 0.332, "Molière": 0.386}, {"distance_Å": 2.6, "r²SCAN": 0.112, "LDA": 0.02, "PBE0": 0.115, "ωB97M-V": 0.109, "Hartree–Fock": 0.184, "MP2": 0.13, "CCSD(T)": 0.123, "ZBL": 0.303, "Kr–C": 0.19, "Molière": 0.213}, {"distance_Å": 2.8, "r²SCAN": 0.071, "LDA": 0.001, "PBE0": 0.07, "ωB97M-V": 0.07, "Hartree–Fock": 0.122, "MP2": 0.078, "CCSD(T)": 0.075, "ZBL": 0.199, "Kr–C": 0.109, "Molière": 0.118}, {"distance_Å": 3.0, "r²SCAN": 0.044, "LDA": -0.008, "PBE0": 0.041, "ωB97M-V": 0.043, "Hartree–Fock": 0.081, "MP2": 0.045, "CCSD(T)": 0.044, "ZBL": 0.132, "Kr–C": 0.063, "Molière": 0.066}], "closest_approach": {"about": "The turning point of a head-on collision with that energy in the centre-of-mass frame, by interpolating each method's energies.", "values": [{"energy_eV": 1, "distance_Å": {"r²SCAN": 1.712, "LDA": 1.425, "PBE0": 1.699, "ωB97M-V": 1.564, "Hartree–Fock": 1.813, "MP2": 1.651, "CCSD(T)": 1.7, "ZBL": 2.081, "Kr–C": 2.012, "Molière": 2.084}, "formulas'_errors_in_%_of_r²SCAN's_distance": {"ZBL": 21.6, "Kr–C": 17.6, "Molière": 21.8}, "of_the_methods_but_Hartree–Fock": {"spread_in_%_of_r²SCAN's_distance": 16.8, "against_ZBL": "all stop the atoms closer together"}}, {"energy_eV": 3, "distance_Å": {"r²SCAN": 1.344, "LDA": 1.262, "PBE0": 1.336, "ωB97M-V": 1.321, "Hartree–Fock": 1.45, "MP2": 1.328, "CCSD(T)": 1.344, "ZBL": 1.662, "Kr–C": 1.641, "Molière": 1.73}, "formulas'_errors_in_%_of_r²SCAN's_distance": {"ZBL": 23.6, "Kr–C": 22.1, "Molière": 28.7}, "of_the_methods_but_Hartree–Fock": {"spread_in_%_of_r²SCAN's_distance": 6.2, "against_ZBL": "all stop the atoms closer together"}}, {"energy_eV": 10, "distance_Å": {"r²SCAN": 1.089, "LDA": 1.059, "PBE0": 1.086, "ωB97M-V": 1.084, "Hartree–Fock": 1.131, "MP2": 1.083, "CCSD(T)": 1.087, "ZBL": 1.264, "Kr–C": 1.261, "Molière": 1.356}, "formulas'_errors_in_%_of_r²SCAN's_distance": {"ZBL": 16.1, "Kr–C": 15.8, "Molière": 24.6}, "of_the_methods_but_Hartree–Fock": {"spread_in_%_of_r²SCAN's_distance": 2.7, "against_ZBL": "all stop the atoms closer together"}}, {"energy_eV": 30, "distance_Å": {"r²SCAN": 0.864, "LDA": 0.852, "PBE0": 0.863, "ωB97M-V": 0.862, "Hartree–Fock": 0.878, "MP2": 0.86, "CCSD(T)": 0.862, "ZBL": 0.949, "Kr–C": 0.95, "Molière": 1.034}, "formulas'_errors_in_%_of_r²SCAN's_distance": {"ZBL": 9.9, "Kr–C": 10.0, "Molière": 19.7}, "of_the_methods_but_Hartree–Fock": {"spread_in_%_of_r²SCAN's_distance": 1.4, "against_ZBL": "all stop the atoms closer together"}}, {"energy_eV": 100, "distance_Å": {"r²SCAN": 0.626, "LDA": 0.623, "PBE0": 0.626, "ωB97M-V": 0.626, "Hartree–Fock": 0.629, "MP2": 0.625, "CCSD(T)": 0.625, "ZBL": 0.659, "Kr–C": 0.662, "Molière": 0.713}, "formulas'_errors_in_%_of_r²SCAN's_distance": {"ZBL": 5.3, "Kr–C": 5.7, "Molière": 13.9}, "of_the_methods_but_Hartree–Fock": {"spread_in_%_of_r²SCAN's_distance": 0.5, "against_ZBL": "all stop the atoms closer together"}}, {"energy_eV": 300, "distance_Å": {"r²SCAN": 0.4414, "LDA": 0.4405, "PBE0": 0.4413, "ωB97M-V": 0.4412, "Hartree–Fock": 0.4426, "MP2": 0.4411, "CCSD(T)": 0.4414, "ZBL": 0.4477, "Kr–C": 0.4494, "Molière": 0.4657}, "formulas'_errors_in_%_of_r²SCAN's_distance": {"ZBL": 1.4, "Kr–C": 1.8, "Molière": 5.5}, "of_the_methods_but_Hartree–Fock": {"spread_in_%_of_r²SCAN's_distance": 0.2, "against_ZBL": "all stop the atoms closer together"}}, {"energy_eV": 1000, "distance_Å": {"r²SCAN": 0.2678, "LDA": 0.2675, "PBE0": 0.2678, "ωB97M-V": 0.2678, "Hartree–Fock": 0.2682, "MP2": 0.2677, "CCSD(T)": 0.2678, "ZBL": 0.2712, "Kr–C": 0.2699, "Molière": 0.2675}, "formulas'_errors_in_%_of_r²SCAN's_distance": {"ZBL": 1.3, "Kr–C": 0.8, "Molière": -0.1}, "of_the_methods_but_Hartree–Fock": {"spread_in_%_of_r²SCAN's_distance": 0.1, "against_ZBL": "all stop the atoms closer together"}}, {"energy_eV": 3000, "distance_Å": {"r²SCAN": 0.1505, "LDA": 0.1505, "PBE0": 0.1505, "ωB97M-V": 0.1505, "Hartree–Fock": 0.1506, "MP2": 0.1505, "CCSD(T)": 0.1505, "ZBL": 0.1554, "Kr–C": 0.1537, "Molière": 0.1501}, "formulas'_errors_in_%_of_r²SCAN's_distance": {"ZBL": 3.3, "Kr–C": 2.1, "Molière": -0.3}, "of_the_methods_but_Hartree–Fock": {"spread_in_%_of_r²SCAN's_distance": 0.0, "against_ZBL": "all stop the atoms closer together"}}]}, "momentum_transfer_cross_section": {"about": "The classical scattering integral of 1 − cos θ over the impact area, at that energy in the centre-of-mass frame, by our own quadrature. A calculated curve counts only where it's positive, so the pair's attraction is left out. The nuclear stopping is the energy that the moving atom loses to one at rest, integrated over the impact area, and so is that area times half its loss in a head-on collision. It's for the elements' mean masses, and leaves out electronic stopping.", "values": [{"energy_eV": 100, "area_Å²": {"r²SCAN": 1.53, "LDA": 1.51, "PBE0": 1.52, "ωB97M-V": 1.52, "Hartree–Fock": 1.55, "MP2": 1.52, "CCSD(T)": 1.52, "ZBL": 1.74, "Kr–C": 1.75, "Molière": 2.07}, "formulas'_errors_in_%_of_r²SCAN's_area": {"ZBL": 14.2, "Kr–C": 14.9, "Molière": 35.7}, "nuclear_stopping": {"He on Ru": {"energy_in_the_laboratory_eV": 104, "eV_Å²": {"r²SCAN": 11.6, "ZBL": 13.3}}, "Ru on He": {"energy_in_the_laboratory_eV": 2625, "eV_Å²": {"r²SCAN": 294.0, "ZBL": 335.0}}}}, {"energy_eV": 300, "area_Å²": {"r²SCAN": 0.795, "LDA": 0.793, "PBE0": 0.795, "ωB97M-V": 0.795, "Hartree–Fock": 0.799, "MP2": 0.794, "CCSD(T)": 0.794, "ZBL": 0.844, "Kr–C": 0.852, "Molière": 0.956}, "formulas'_errors_in_%_of_r²SCAN's_area": {"ZBL": 6.1, "Kr–C": 7.1, "Molière": 20.2}, "nuclear_stopping": {"He on Ru": {"energy_in_the_laboratory_eV": 312, "eV_Å²": {"r²SCAN": 18.2, "ZBL": 19.3}}, "Ru on He": {"energy_in_the_laboratory_eV": 7875, "eV_Å²": {"r²SCAN": 459.0, "ZBL": 487.0}}}}, {"energy_eV": 1000, "area_Å²": {"r²SCAN": 0.331, "LDA": 0.33, "PBE0": 0.331, "ωB97M-V": 0.331, "Hartree–Fock": 0.332, "MP2": 0.331, "CCSD(T)": 0.331, "ZBL": 0.335, "Kr–C": 0.334, "Molière": 0.343}, "formulas'_errors_in_%_of_r²SCAN's_area": {"ZBL": 1.1, "Kr–C": 1.1, "Molière": 3.5}, "nuclear_stopping": {"He on Ru": {"energy_in_the_laboratory_eV": 1040, "eV_Å²": {"r²SCAN": 25.2, "ZBL": 25.5}}, "Ru on He": {"energy_in_the_laboratory_eV": 26251, "eV_Å²": {"r²SCAN": 637.0, "ZBL": 644.0}}}}, {"energy_eV": 3000, "area_Å²": {"r²SCAN": 0.117, "LDA": 0.117, "PBE0": 0.117, "ωB97M-V": 0.117, "Hartree–Fock": 0.117, "MP2": 0.117, "CCSD(T)": 0.117, "ZBL": 0.122, "Kr–C": 0.12, "Molière": 0.117}, "formulas'_errors_in_%_of_r²SCAN's_area": {"ZBL": 4.7, "Kr–C": 3.1, "Molière": 0.1}, "nuclear_stopping": {"He on Ru": {"energy_in_the_laboratory_eV": 3119, "eV_Å²": {"r²SCAN": 26.7, "ZBL": 28.0}}, "Ru on He": {"energy_in_the_laboratory_eV": 78753, "eV_Å²": {"r²SCAN": 675.0, "ZBL": 707.0}}}}]}, "electronic_states": {"about": "In r²SCAN. The screening is the energy as a share of the bare nuclei's repulsion. The spin is the excess of electrons with one spin over those with the other, or 2S. Where S² is well over S(S + 1), the determinant mixes several spin states, and its spin needn't be the true ground state's. Other methods' spins are given where their lowest configuration's differs. A dipole is positive if the second atom's end is. The next configuration's energy is over the lowest's, and is given only where one that was run lies within 1 eV. It has to differ in its numbers of σ, π, δ or φ electrons, or of doubly filled orbitals.", "values": [{"distance_Å": 0.07, "screening": 0.572, "electrons": "18 σ, 20 π, 8 δ", "spin": 0, "S²": 0.0, "highest_filled_level_eV": -3.22, "dipole_D": -0.79, "spin_in_other_methods": {"Hartree–Fock": 2}, "next_configuration_eV": 0.38, "starts_tried": 17}, {"distance_Å": 0.1, "screening": 0.476, "electrons": "18 σ, 20 π, 8 δ", "spin": 0, "S²": 0.0, "highest_filled_level_eV": -3.02, "dipole_D": -1.16, "spin_in_other_methods": {"Hartree–Fock": 2}, "next_configuration_eV": 0.09, "starts_tried": 18}, {"distance_Å": 0.125, "screening": 0.411, "electrons": "19 σ, 20 π, 7 δ", "spin": 2, "S²": 2.0, "highest_filled_level_eV": -4.62, "dipole_D": 0.54, "spin_in_other_methods": {"LDA": 0, "PBE0": 0, "ωB97M-V": 0, "MP2": 0, "CCSD(T)": 0}, "next_configuration_eV": 0.02, "starts_tried": 19}, {"distance_Å": 0.15, "screening": 0.357, "electrons": "19 σ, 20 π, 7 δ", "spin": 2, "S²": 2.0, "highest_filled_level_eV": -4.66, "dipole_D": 0.56, "spin_in_other_methods": {"LDA": 0, "PBE0": 0, "ωB97M-V": 0, "MP2": 0, "CCSD(T)": 0}, "next_configuration_eV": 0.04, "starts_tried": 19}, {"distance_Å": 0.2, "screening": 0.279, "electrons": "18 σ, 20 π, 8 δ", "spin": 0, "S²": 0.52, "highest_filled_level_eV": -4.0, "dipole_D": -0.67, "spin_in_other_methods": {"Hartree–Fock": 2}, "next_configuration_eV": 0.03, "starts_tried": 19}, {"distance_Å": 0.25, "screening": 0.227, "electrons": "19 σ, 20 π, 7 δ", "spin": 2, "S²": 2.0, "highest_filled_level_eV": -4.74, "dipole_D": 0.63, "spin_in_other_methods": {"ωB97M-V": 0, "MP2": 0}, "next_configuration_eV": 0.35, "starts_tried": 15}, {"distance_Å": 0.3, "screening": 0.187, "electrons": "19 σ, 20 π, 7 δ", "spin": 2, "S²": 2.0, "highest_filled_level_eV": -4.78, "dipole_D": 0.76, "next_configuration_eV": 0.84, "starts_tried": 17}, {"distance_Å": 0.35, "screening": 0.153, "electrons": "19 σ, 20 π, 7 δ", "spin": 2, "S²": 2.0, "highest_filled_level_eV": -4.75, "dipole_D": 0.88, "starts_tried": 16}, {"distance_Å": 0.4, "screening": 0.124, "electrons": "19 σ, 20 π, 7 δ", "spin": 2, "S²": 2.0, "highest_filled_level_eV": -4.42, "dipole_D": 0.98, "starts_tried": 17}, {"distance_Å": 0.45, "screening": 0.101, "electrons": "19 σ, 20 π, 7 δ", "spin": 2, "S²": 2.0, "highest_filled_level_eV": -4.19, "dipole_D": 1.06, "next_configuration_eV": 0.81, "starts_tried": 18}, {"distance_Å": 0.5, "screening": 0.0818, "electrons": "19 σ, 20 π, 7 δ", "spin": 2, "S²": 2.0, "highest_filled_level_eV": -4.03, "dipole_D": 1.13, "next_configuration_eV": 0.57, "starts_tried": 18}, {"distance_Å": 0.6, "screening": 0.0547, "electrons": "19 σ, 20 π, 7 δ", "spin": 2, "S²": 2.01, "highest_filled_level_eV": -3.83, "dipole_D": 1.23, "next_configuration_eV": 0.24, "starts_tried": 19}, {"distance_Å": 0.7, "screening": 0.0374, "electrons": "19 σ, 20 π, 7 δ", "spin": 2, "S²": 2.01, "highest_filled_level_eV": -3.73, "dipole_D": 1.28, "next_configuration_eV": 0.09, "starts_tried": 18}, {"distance_Å": 0.8, "screening": 0.0259, "electrons": "19 σ, 20 π, 7 δ", "spin": 2, "S²": 2.01, "highest_filled_level_eV": -3.7, "dipole_D": 1.24, "next_configuration_eV": 0.09, "starts_tried": 18}, {"distance_Å": 0.9, "screening": 0.0179, "electrons": "19 σ, 20 π, 7 δ", "spin": 2, "S²": 2.01, "highest_filled_level_eV": -3.7, "dipole_D": 1.14, "next_configuration_eV": 0.15, "starts_tried": 18}, {"distance_Å": 1.0, "screening": 0.0122, "electrons": "19 σ, 20 π, 7 δ", "spin": 2, "S²": 2.0, "highest_filled_level_eV": -3.68, "dipole_D": 1.03, "next_configuration_eV": 0.22, "starts_tried": 19}, {"distance_Å": 1.1, "screening": 0.00822, "electrons": "19 σ, 20 π, 7 δ", "spin": 2, "S²": 2.0, "highest_filled_level_eV": -3.63, "dipole_D": 0.93, "next_configuration_eV": 0.28, "starts_tried": 18}, {"distance_Å": 1.2, "screening": 0.00551, "electrons": "19 σ, 20 π, 7 δ", "spin": 2, "S²": 2.0, "highest_filled_level_eV": -3.55, "dipole_D": 0.83, "next_configuration_eV": 0.31, "starts_tried": 19}, {"distance_Å": 1.3, "screening": 0.00374, "electrons": "19 σ, 20 π, 7 δ", "spin": 2, "S²": 2.0, "highest_filled_level_eV": -3.45, "dipole_D": 0.73, "next_configuration_eV": 0.33, "starts_tried": 21}, {"distance_Å": 1.4, "screening": 0.00265, "electrons": "19 σ, 20 π, 7 δ", "spin": 2, "S²": 2.0, "highest_filled_level_eV": -3.34, "dipole_D": 0.64, "spin_in_other_methods": {"Hartree–Fock": 4}, "next_configuration_eV": 0.33, "starts_tried": 20}, {"distance_Å": 1.5, "screening": 0.00202, "electrons": "19 σ, 20 π, 7 δ", "spin": 2, "S²": 2.0, "highest_filled_level_eV": -3.23, "dipole_D": 0.55, "spin_in_other_methods": {"Hartree–Fock": 4}, "next_configuration_eV": 0.32, "starts_tried": 20}, {"distance_Å": 1.6, "screening": 0.00171, "electrons": "19 σ, 20 π, 7 δ", "spin": 2, "S²": 2.0, "highest_filled_level_eV": -3.12, "dipole_D": 0.46, "spin_in_other_methods": {"Hartree–Fock": 4}, "next_configuration_eV": 0.06, "starts_tried": 21}, {"distance_Å": 1.8, "screening": 0.00111, "electrons": "20 σ, 20 π, 6 δ", "spin": 4, "S²": 6.01, "highest_filled_level_eV": -4.15, "dipole_D": -1.88, "spin_in_other_methods": {"LDA": 2, "ωB97M-V": 2}, "next_configuration_eV": 0.01, "starts_tried": 23}, {"distance_Å": 2.0, "screening": 0.000715, "electrons": "20 σ, 19 π, 7 δ", "spin": 4, "S²": 6.0, "highest_filled_level_eV": -4.32, "dipole_D": -1.65, "next_configuration_eV": 0.07, "starts_tried": 22}, {"distance_Å": 2.2, "screening": 0.000483, "electrons": "20 σ, 19 π, 7 δ", "spin": 4, "S²": 6.0, "highest_filled_level_eV": -4.26, "dipole_D": -1.29, "next_configuration_eV": 0.12, "starts_tried": 22}, {"distance_Å": 2.4, "screening": 0.000334, "electrons": "20 σ, 19 π, 7 δ", "spin": 4, "S²": 6.0, "highest_filled_level_eV": -4.24, "dipole_D": -0.97, "next_configuration_eV": 0.08, "starts_tried": 27}, {"distance_Å": 2.6, "screening": 0.000231, "electrons": "20 σ, 19 π, 7 δ", "spin": 4, "S²": 6.0, "highest_filled_level_eV": -4.24, "dipole_D": -0.72, "next_configuration_eV": 0.05, "starts_tried": 27}, {"distance_Å": 2.8, "screening": 0.000157, "electrons": "20 σ, 19 π, 7 δ", "spin": 4, "S²": 6.0, "highest_filled_level_eV": -4.25, "dipole_D": -0.51, "next_configuration_eV": 0.03, "starts_tried": 26}, {"distance_Å": 3.0, "screening": 0.000105, "electrons": "20 σ, 19 π, 7 δ", "spin": 4, "S²": 6.0, "highest_filled_level_eV": -4.26, "dipole_D": -0.36, "next_configuration_eV": 0.02, "starts_tried": 28}]}, "convergence_with_the_basis": [{"distance_Å": 0.15, "r²SCAN_eV": {"double_zeta": 3023.1, "triple_zeta": 3019.1, "quadruple_zeta": 3018.2}, "triple_over_quadruple_in_%": 0.0}, {"distance_Å": 0.45, "r²SCAN_eV": {"double_zeta": 285.1, "triple_zeta": 283.9, "quadruple_zeta": 283.3}, "triple_over_quadruple_in_%": 0.2}, {"distance_Å": 0.9, "r²SCAN_eV": {"double_zeta": 25.59, "triple_zeta": 25.18, "quadruple_zeta": 25.13}, "triple_over_quadruple_in_%": 0.2}, {"distance_Å": 1.3, "r²SCAN_eV": {"double_zeta": 3.695, "triple_zeta": 3.643, "quadruple_zeta": 3.643}, "triple_over_quadruple_in_%": 0.0}], "against_VASP": {"about": "How close VASP's PAW files can come. These are other runs than those above: r²SCAN without spin and with Fermi smearing of 0.3 eV, for the pair and its atoms, so that both codes treat spin and occupations alike. The values are free energies. VASP had its PBE-made files, a cubic box of 11 Å and the stated cutoff. Its error is against PySCF with all electrons, and includes those of its frozen cores, its overlapping spheres, its cutoff and its box, and that of PySCF's basis. The box's reached 3.5% in tests with Cs, at 3 eV. VASP's error is given as a percentage only where the all-electron repulsion is over 3 eV. A null is a run that didn't converge or finish, as VASP's may not where its spheres overlap far.", "values": [{"distance_Å": 0.5, "all_electrons_eV": 206.1, "VASP_eV": {"He and Ru at 400 eV": 153.9, "He and Ru_pv at 400 eV": 235.6, "He_GW and Ru_sv_GW at 900 eV": 235.9}, "error_in_%": {"He and Ru at 400 eV": -25.3, "He and Ru_pv at 400 eV": 14.3, "He_GW and Ru_sv_GW at 900 eV": 14.5}}, {"distance_Å": 0.6, "all_electrons_eV": 114.2, "VASP_eV": {"He and Ru at 400 eV": 94.93, "He and Ru_pv at 400 eV": 139.8, "He_GW and Ru_sv_GW at 900 eV": 131.1}, "error_in_%": {"He and Ru at 400 eV": -16.9, "He and Ru_pv at 400 eV": 22.5, "He_GW and Ru_sv_GW at 900 eV": 14.8}}, {"distance_Å": 0.7, "all_electrons_eV": 66.37, "VASP_eV": {"He and Ru at 400 eV": 58.39, "He and Ru_pv at 400 eV": 81.98, "He_GW and Ru_sv_GW at 900 eV": 75.46}, "error_in_%": {"He and Ru at 400 eV": -12.0, "He and Ru_pv at 400 eV": 23.5, "He_GW and Ru_sv_GW at 900 eV": 13.7}}, {"distance_Å": 0.8, "all_electrons_eV": 39.71, "VASP_eV": {"He and Ru at 400 eV": 35.25, "He and Ru_pv at 400 eV": 46.88, "He_GW and Ru_sv_GW at 900 eV": 43.8}, "error_in_%": {"He and Ru at 400 eV": -11.2, "He and Ru_pv at 400 eV": 18.1, "He_GW and Ru_sv_GW at 900 eV": 10.3}}, {"distance_Å": 0.9, "all_electrons_eV": 23.94, "VASP_eV": {"He and Ru at 400 eV": 20.69, "He and Ru_pv at 400 eV": 26.18, "He_GW and Ru_sv_GW at 900 eV": 25.38}, "error_in_%": {"He and Ru at 400 eV": -13.6, "He and Ru_pv at 400 eV": 9.4, "He_GW and Ru_sv_GW at 900 eV": 6.0}}, {"distance_Å": 1.0, "all_electrons_eV": 14.28, "VASP_eV": {"He and Ru at 400 eV": 11.88, "He and Ru_pv at 400 eV": 14.46, "He_GW and Ru_sv_GW at 900 eV": 14.69}, "error_in_%": {"He and Ru at 400 eV": -16.8, "He and Ru_pv at 400 eV": 1.3, "He_GW and Ru_sv_GW at 900 eV": 2.9}}, {"distance_Å": 1.1, "all_electrons_eV": 8.329, "VASP_eV": {"He and Ru at 400 eV": 6.832, "He and Ru_pv at 400 eV": 8.058, "He_GW and Ru_sv_GW at 900 eV": 8.44}, "error_in_%": {"He and Ru at 400 eV": -18.0, "He and Ru_pv at 400 eV": -3.3, "He_GW and Ru_sv_GW at 900 eV": 1.3}}, {"distance_Å": 1.2, "all_electrons_eV": 4.711, "VASP_eV": {"He and Ru at 400 eV": 3.997, "He and Ru_pv at 400 eV": 4.544, "He_GW and Ru_sv_GW at 900 eV": 4.754}, "error_in_%": {"He and Ru at 400 eV": -15.2, "He and Ru_pv at 400 eV": -3.5, "He_GW and Ru_sv_GW at 900 eV": 0.9}}, {"distance_Å": 1.3, "all_electrons_eV": 2.564, "VASP_eV": {"He and Ru at 400 eV": 2.349, "He and Ru_pv at 400 eV": 2.541, "He_GW and Ru_sv_GW at 900 eV": 2.589}}, {"distance_Å": 1.4, "all_electrons_eV": 1.331, "VASP_eV": {"He and Ru at 400 eV": 1.328, "He and Ru_pv at 400 eV": 1.359, "He_GW and Ru_sv_GW at 900 eV": 1.346}}, {"distance_Å": 1.5, "all_electrons_eV": 0.653, "VASP_eV": {"He and Ru at 400 eV": 0.69, "He and Ru_pv at 400 eV": 0.678, "He_GW and Ru_sv_GW at 900 eV": 0.661}}, {"distance_Å": 1.6, "all_electrons_eV": 0.301, "VASP_eV": {"He and Ru at 400 eV": 0.324, "He and Ru_pv at 400 eV": 0.315, "He_GW and Ru_sv_GW at 900 eV": 0.305}}]}, "notes_on_the_results": {"doubts": ["At 0.2 Å a coupled-cluster amplitude is over 0.25, so one determinant describes the pair poorly, and MP2 and CCSD(T) are less sure there."]}, "run_times": ["a free atom's levels in PySCF, in r²SCAN and then Hartree–Fock, to choose its frozen core, 2 runs (1 atoms): 2 to 31 s each on 16 vCPUs (AMD EPYC).", "all-electron runs of a free atom in PySCF: a search of its configurations in r²SCAN, and then LDA, PBE0, ωB97M-V, Hartree–Fock, MP2 and CCSD(T), 2 runs (1 atoms): 6 to 370 s each on 16 vCPUs (AMD EPYC, Intel Xeon).", "all-electron runs of the pair at each distance in PySCF: a search of its configurations in r²SCAN, and then LDA, PBE0, ωB97M-V, Hartree–Fock, MP2 and CCSD(T) (2 atoms): 2,690 s on 32 vCPUs (AMD EPYC).", "a search of the pair's configurations, in all-electron Hartree–Fock in PySCF (2 atoms): 639 s on 16 vCPUs (AMD EPYC).", "all-electron runs of a free atom in PySCF, from each high-spin filling of its s and d orbitals: r²SCAN, LDA, PBE0, ωB97M-V, Hartree–Fock, MP2 and CCSD(T) (1 atoms): 1,280 s on 16 vCPUs (AMD EPYC).", "all-electron r²SCAN single points without spin in PySCF, of the pair and its atoms (2 atoms): 71 s on 16 vCPUs (AMD EPYC)."]}